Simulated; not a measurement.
{"formula": "Li2AgPbCl6", "space_group": "C2/c", "property": "electric field gradients and quadrupole couplings", "method": {"name": "r²SCAN+rVV10", "program": "dft", "known_error": "In our tests on 74 crystals, none a known magnet or with a U, 83 quadrupole couplings lay typically 10% from the measured ones, but small ones can be far off, and in four salts with nearly degenerate d orbitals Fe's Mössbauer splittings were mostly 1.6 to 3 times too large."}, "notes": ["The gradients are for atoms at rest. Vzz is the tensor's principal value of largest size. A coupling is the size of eQVzz/h, for the isotope's tabulated quadrupole moment Q (Stone, IAEA, INDC(NDS)-0833, 2021). A site's number counts its element's sites in the structure's order.", "Spin–orbit coupling is left out, which can move the gradients at and beside Pb. In our tests it moved some heavy elements' by next to nothing, and Bi's in Bi₂Se₃ by over half.", "We haven't compared a gradient at Pb with measurement, so the known error doesn't cover it.", "The gradients are those of the magnetic state, whose order, uneven filling of the orbitals or slight distortion can give a site a gradient or an asymmetry that the structure's symmetry forbids. Where it makes a site's atoms differ, the largest is given. An NQR line leaves out the hyperfine field of that order, which would split it.", "The remaining notes are on the crystal's structure and ground state.", "Without a U, the gap in r²SCAN+rVV10 of a compound with moments on an open d shell can be several times too narrow.", "r²SCAN+rVV10 can choose the wrong magnetic order, or give one to a crystal that really has none."], "caution": "Some of these results are doubtful; see the notes after them.", "values": {"sites": {"Li": {"Vzz_1e21_V_per_m2": 0.034, "asymmetry": 0.67, "isotope": "7Li", "quadrupole_coupling_size_MHz": 0.033, "highest_NQR_line_MHz": 0.018}, "Ag": {"Vzz_1e21_V_per_m2": 2.82, "asymmetry": 0.82}, "Pb": {"Vzz_1e21_V_per_m2": -5.36, "asymmetry": 0.76}, "Cl1": {"Vzz_1e21_V_per_m2": 13.2, "asymmetry": 0.41, "Vzz_axis": "towards a neighbouring Ag", "isotope": "35Cl", "quadrupole_coupling_size_MHz": 26.0, "highest_NQR_line_MHz": 13.4}, "Cl2": {"Vzz_1e21_V_per_m2": 2.62, "asymmetry": 0.27, "Vzz_axis": "at 51° to its shortest bond (to Li)", "isotope": "35Cl", "quadrupole_coupling_size_MHz": 5.17, "highest_NQR_line_MHz": 2.61}, "Cl3": {"Vzz_1e21_V_per_m2": 12.2, "asymmetry": 0.28, "Vzz_axis": "towards a neighbouring Ag", "isotope": "35Cl", "quadrupole_coupling_size_MHz": 24.1, "highest_NQR_line_MHz": 12.2}}}, "structure": {"cell": {"a": 13.234, "b": 10.608, "c": 6.848, "beta": 106.59}, "sites": [["Li", "8f", 0.2155, 0.0994, 0.2687], ["Ag", "4e", 0, 0.3566, 0.25], ["Pb", "4e", 0, 0.8366, 0.25], ["Cl", "8f", 0.101, 0.38, 0.6048], ["Cl", "8f", 0.1295, 0.0423, 0.5056], ["Cl", "8f", 0.1501, 0.2929, 0.1197]], "relaxed_in": "r²SCAN+rVV10", "starting_structure": "a calculated one from the Alexandria database"}, "ground_state": {"method": "r²SCAN+rVV10", "program": "dft", "energy_above_hull_meV_per_atom": 43, "magnetic_order": "antiferromagnetic"}, "notes_on_the_results": {"notes": ["By Löwdin's projections, Cl1's p orbital along the axis of Vzz holds 1.72 electrons, and the two across it 1.90 each on average; Cl2's p orbital along the axis of Vzz holds 1.83 electrons, and the two across it 1.90 each on average; Cl3's p orbital along the axis of Vzz holds 1.73 electrons, and the two across it 1.90 each on average. These counts move charge from anions to cations, so they compare only between sites with like neighbours, and to about 0.03 electron. In our tests an imbalance of under 0.2 electron followed the gradient poorly.", "Where the asymmetry is near 1, Vzz's sign and axis say little."]}, "run_times": {"this_property": ["r²SCAN+rVV10 single point with electric field gradients (20 atoms, 105 k-points, spin-polarised): 95 s on 16 vCPUs (Intel Xeon).", "r²SCAN+rVV10 single point (20 atoms, 105 k-points, spin-polarised): 2.3 min on 16 vCPUs (Intel Xeon).", "Together these used 63 vCPU-minutes."]}}